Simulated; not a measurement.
{"formula": "Sr3Be2O5", "space_group": "P2_1/c", "property": "spin–orbit splittings at the band edges", "method": {"name": "r²SCAN with spin–orbit coupling", "program": "dft", "known_error": "In our tests on 11 semiconductors with no atom heavier than tellurium, r²SCAN's split-off energies were typically 5% under the measured ones (in Carrier and Wei, arXiv:cond-mat/0403409), while its gaps are usually too narrow, and its spin splittings have had only one test against measurement (Sakano et al., arXiv:1205.3005)."}, "notes": ["The bands, and so the gap, were made self-consistent with spin–orbit coupling, with no atom moved.", "The crystal has an inversion, which with time reversal keeps every level twofold, so no band's spins are split.", "Coordinates of k are in the reciprocal axes of the conventional cell.", "The remaining notes are on the crystal's structure and ground state.", "The gap in r²SCAN is typically 20 to 30% too narrow, by our tests."], "structure": {"cell": {"a": 3.715, "b": 9.599, "c": 7.902, "beta": 99.15}, "sites": [["Sr", "2a", 0, 0, 0], ["Sr", "4e", 0.4299, 0.1811, 0.6572], ["Be", "4e", 0.131, 0.6066, 0.1447], ["O", "2c", 0, 0, 0.5], ["O", "4e", 0.0087, 0.7396, 0.6217], ["O", "4e", 0.422, 0.5599, 0.2961]], "relaxed_in": "r²SCAN", "starting_structure": "a calculated one from the Open Quantum Materials Database"}, "values": {"r²SCAN_gap_without_the_coupling_eV": 4.54, "r²SCAN_gap_with_the_coupling_eV": 4.54, "valence_top_at": "zone-boundary point k = (0.5, 0, 0)", "conduction_bottom_at": "Γ", "valence_spin_splitting_meV": 0, "valence_spin_splitting_coefficient_α_eV_Å": 0, "conduction_spin_splitting_meV": 0, "conduction_spin_splitting_coefficient_α_eV_Å": 0}, "ground_state": {"method": "r²SCAN", "program": "dft", "energy_above_hull_meV_per_atom": 3, "magnetic_order": "none"}, "notes_on_the_results": {"notes": ["Without the coupling, neither edge is a threefold level that lies clear of the other bands, so no split-off energy is given."]}, "run_times": {"this_property": ["r²SCAN+SOC single point with band energies (20 atoms, 36 k-points, with a search for the band edges over many further k-points): 13 s on 16 vCPUs (AMD EPYC)."]}}